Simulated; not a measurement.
{"formula": "MgIn2S4", "space_group": "P4_122", "property": "effective masses", "method": {"name": "r²SCAN without spin–orbit coupling or phonons, as the bare bands' conductivity masses, averaged over each edge's carriers at 300 K", "program": "The DFT code and BoltzTraP2 26.3.1", "known_error": "In our tests against HSE06 with spin–orbit coupling, r²SCAN's mean masses were 8% off for the electrons of 12 semiconductors and 13% off for the holes of nine, which were mostly too light."}, "notes": ["A carrier's mass is the harmonic mean over directions.", "The distance to the next band is the least at one k-point, among the states within 0.1 eV of the edge.", "The remaining notes are on the crystal's structure and ground state.", "The gap in r²SCAN is typically 20 to 30% too narrow, by our tests."], "structure": {"cell": {"a": 7.611, "c": 10.76}, "sites": [["Mg", "4a", 0, 0.2419, 0], ["In", "4b", 0.5, 0.2398, 0], ["In", "4c", 0.2512, 0.2512, 0.375], ["S", "8d", 0.0125, 0.2469, 0.76], ["S", "8d", 0.2476, 0.4785, 0.9932]], "relaxed_in": "r²SCAN", "starting_structure": "a calculated one from the Open Quantum Materials Database"}, "values": {"electron_mass_mₑ": 0.18, "electron_density_of_states_mass_mₑ": 0.17, "effective_density_of_conduction_states_at_300_K_per_cm3": 1.7e+18, "conduction_bottom_at": "Γ", "distance_to_the_next_conduction_band_eV": 0.34, "hole_mass_mₑ": 1.2, "hole_masses_by_direction_mₑ": {"in the ab plane": 1.0, "along c": 1.7}, "hole_density_of_states_mass_mₑ": 3.0, "effective_density_of_valence_states_at_300_K_per_cm3": 1.3e+20, "valence_top_at": "X", "distance_to_the_next_valence_band_eV": 0.0}, "ground_state": {"method": "r²SCAN", "program": "dft", "energy_above_hull_meV_per_atom": 0, "magnetic_order": "none"}, "run_times": {"this_property": ["r²SCAN single point with band energies, 6 runs (28 atoms, 3×3×3 k-mesh): from 12 s (bands at 18 k-points) to 1.7 min (bands at 320 k-points) on 16 vCPUs (AMD EPYC), summing to 6.2 min.", "BoltzTraP2, band interpolation and Boltzmann transport (28 atoms, 12 bands, 590 irreducible k-points): 8 s on 4 vCPUs (Intel Xeon).", "Together these used 1.7 vCPU-hours."]}}